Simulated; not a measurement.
{"formula": "Ni9Se8", "space_group": "Fm-3m", "property": "Bader charges", "method": {"name": "r²SCAN, with Bader's analysis of the density", "program": "our DFT code", "known_error": "In our tests on over 100 crystals, our DFT code's and VASP's mean charges of an element differed by 0.01 e in the median, and by about 0.3 e at most, in perchlorates, where our DFT code's match a calculation with all the electrons."}, "notes": ["Sites are numbered by element in the order of the structure's list, and are given only where an element's atoms differ by 0.05 e or more.", "A Bader charge is not an oxidation state: in a salt it's usually smaller, and in an alloy it also counts how the atoms share the space.", "Our own script averages the atoms' charges, and gives any maximum of the density on a bond between two like atoms of a non-metal or metalloid to those atoms.", "Electrons between the atoms, as in an electride, count as an atom's unless the density has a maximum there.", "The remaining notes are on the crystal's structure and ground state.", "r²SCAN can give a metal moments that are too large, or that the real one lacks, and can choose the wrong order."], "caution": "The crystal's structure or ground state is in some doubt; see the notes after the results.", "structure": {"cell": {"a": 10.485}, "sites": [["Ni", "4a", 0, 0, 0], ["Ni", "32f", 0.3765, 0.3765, 0.3765], ["Se", "8c", 0.25, 0.25, 0.25], ["Se", "24e", 0.2396, 0, 0]], "relaxed_in": "r²SCAN", "starting_structure": "a calculated one from the Open Quantum Materials Database"}, "values": {"mean_charges_e": {"Ni": 0.37, "Se": -0.42}, "charges_of_unlike_sites_e": {"Ni1": 0.57, "Ni2": 0.35}, "mean_basin_volumes_Å3": {"Ni": 12.2, "Se": 22.3}}, "ground_state": {"method": "r²SCAN", "program": "our DFT code", "energy_above_hull_meV_per_atom": 22, "magnetic_order": "ferromagnetic"}, "notes_on_the_results": {"notes": ["The remaining notes are on the crystal's structure and ground state.", "Learned potentials relaxed some other structures of this formula and put them higher, and DFT didn't calculate them, so one may still be lower.", "The Ni ions lie on a symmetry axis and, by a rough count from the net moment, may have their d level partly filled. Uniform strains that split it led to no clearly lower state, but no run started from a Jahn–Teller distortion that alternates from ion to ion. So r²SCAN could have missed a gap that needs such a distortion, or an order of the orbitals or charges."]}, "run_times": {"this_property": ["Our DFT code, r²SCAN single point with Bader charges (17 atoms, 432 k-points, spin-polarised): 31 s on 16 vCPUs (AMD EPYC)."]}}